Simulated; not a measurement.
{"formula": "Ba2TbNbO6", "space_group": "I4/m", "property": "phonon spectrum", "method": {"name": "harmonic phonons by finite displacements in r²SCAN", "program": "Our DFT code for the forces and phonopy 4.13 for the interpolation, with our own scripts for the force constants and sums", "known_error": "In our tests of r²SCAN on insulators without moments, the highest optical frequency at Γ, without any longitudinal shift, was typically 1.3% from the measured one (91 crystals) and the entropy at 298 K 1.2% (62), with nine in ten within about 6 and 4%, but one soft polar mode was 30% too low."}, "notes": ["The force constants are from frozen waves at 4 distinct wavevectors, on a superlattice that is at least 11 Å across.", "The LO–TO splitting is from Born charges and ε∞ found by perturbation theory in our DFT code with r²SCAN.", "The sums over the modes are given whether or not the crystal survives to each temperature, and leave out anharmonicity and thermal expansion.", "The sums also lack the part of the 4f electrons that are held in the core.", "An instability between the calculated wavevectors could be missed, as could a weak one to a uniform strain.", "The Debye temperature is that of a Debye spectrum with the same mean frequency, and can lie far from the usual one, which rests on the sound waves.", "Wavevectors q are in the reciprocal axes of the conventional cell.", "Our tests of these vibrations against measurement had no crystal with a partly filled 4f shell in the core.", "The remaining notes are on the crystal's structure and ground state.", "Tb is calculated as trivalent, with its 4f electrons held in the core, so their moment and levels are left out. Its PAW file is pslibrary's, regenerated with an added f projector that was set by agreement with VASP.", "Tb's filled 4f level can really lie above the anions' bands, and narrow the gap greatly.", "The gap in r²SCAN is usually too narrow, unless a real 4f level lies inside it."], "caution": "Some of these results are doubtful; see the notes after them.", "structure": {"cell": {"a": 5.975, "c": 8.518}, "sites": [["Ba", "4d", 0, 0.5, 0.25], ["Tb", "2a", 0, 0, 0], ["Nb", "2b", 0, 0, 0.5], ["O", "4e", 0, 0, 0.2651], ["O", "8h", 0.2343, 0.2967, 0]], "relaxed_in": "r²SCAN", "starting_structure": "a measured one from the Crystallography Open Database"}, "values": {"has_imaginary_modes": false, "highest_frequency_cm-1": 797, "optical_frequencies_at_gamma_cm-1": [24, 24, 101, 101, 101, 101, 105, 114, 135, 161, 161, 168, 198, 198, 209, 292, 293, 293, 374, 374, 380, 498, 498, 504, 543, 545, 797], "frequencies_at_zone_boundary_cm-1": {"q = (1/2, 1/2, 0)": [55, 73, 76, 80, 81, 100, 101, 104, 112, 126, 172, 182, 190, 208, 209, 211, 217, 237, 329, 334, 336, 337, 414, 415, 486, 491, 494, 550, 696, 779], "q = (0, 0, 1)": [66, 66, 77, 77, 78, 99, 103, 103, 113, 155, 163, 163, 201, 206, 206, 216, 216, 229, 329, 329, 331, 331, 417, 420, 487, 487, 492, 552, 699, 777], "q = (1/2, 0, 1/2)": [68, 73, 78, 80, 81, 81, 118, 128, 144, 146, 148, 172, 175, 183, 184, 205, 247, 251, 306, 313, 345, 351, 405, 405, 522, 524, 525, 527, 729, 769]}, "dispersion_cm-1": {"(ζ, 0, 0)": {"ζ = 0": [0, 0, 0, 24, 24, 101, 101, 101, 105, 114, 121, 135, 161, 168, 193, 198, 209, 245, 292, 293, 374, 374, 380, 383, 498, 504, 543, 545, 687, 797], "ζ = 1/2*": [62, 63, 75, 79, 87, 92, 119, 127, 140, 140, 146, 163, 170, 197, 202, 213, 236, 252, 300, 307, 351, 354, 405, 406, 507, 521, 523, 536, 719, 783], "ζ = 1": [66, 66, 77, 77, 78, 99, 103, 103, 113, 155, 163, 163, 201, 206, 206, 216, 216, 229, 329, 329, 331, 331, 417, 420, 487, 487, 492, 552, 699, 777]}, "(ζ, ζ, 0)": {"ζ = 0": [0, 0, 0, 24, 24, 101, 101, 101, 105, 114, 121, 135, 161, 168, 193, 198, 209, 245, 292, 293, 374, 374, 380, 383, 498, 504, 543, 545, 687, 797], "ζ = 1/4*": [29, 58, 72, 89, 89, 92, 102, 109, 116, 124, 133, 162, 179, 182, 196, 213, 223, 224, 301, 304, 362, 368, 395, 399, 498, 504, 522, 554, 704, 791], "ζ = 1/2": [55, 73, 76, 80, 81, 100, 101, 104, 112, 126, 172, 182, 190, 208, 209, 211, 217, 237, 329, 334, 336, 337, 414, 415, 486, 491, 494, 550, 696, 779]}, "(0, 0, ζ)": {"ζ = 0": [0, 0, 0, 24, 24, 101, 101, 101, 101, 105, 126, 135, 161, 161, 198, 198, 209, 248, 293, 293, 374, 374, 380, 387, 498, 498, 543, 545, 691, 797], "ζ = 1/2*": [51, 51, 83, 83, 90, 92, 105, 105, 117, 117, 135, 150, 174, 174, 198, 216, 216, 218, 301, 301, 362, 362, 399, 403, 493, 493, 522, 548, 702, 781], "ζ = 1": [66, 66, 77, 77, 78, 99, 103, 103, 113, 155, 163, 163, 201, 206, 206, 216, 216, 229, 329, 329, 331, 331, 417, 420, 487, 487, 492, 552, 699, 777]}}, "density_of_states": {"bin_width_cm-1": 40, "percent_of_modes": [0, 11, 14, 11, 11, 9, 3, 6, 6, 3, 5, 0, 8, 5, 0, 0, 0, 3, 0, 3]}, "mean_frequency_cm-1": 273, "mean_frequency_by_element_cm-1": {"Ba": 93, "Tb": 150, "Nb": 250, "O": 358}, "debye_temperature_of_the_mean_frequency_K": 525, "widest_gap_cm-1": 133, "branch_groups": [{"branches": 18, "range_cm-1": [0, 258], "kinetic_energy_percent": {"O": 42, "Ba": 33, "Tb": 16}}, {"branches": 6, "range_cm-1": [289, 420], "kinetic_energy_percent": {"O": 75, "Nb": 21}}, {"branches": 4, "range_cm-1": [486, 554], "kinetic_energy_percent": {"O": 98}}, {"branches": 1, "range_cm-1": [687, 729], "kinetic_energy_percent": {"O": 94}}, {"branches": 1, "range_cm-1": [767, 797], "kinetic_energy_percent": {"O": 99}}], "zero_point_energy_meV_per_atom": 50.8, "vibrational_free_energy_meV_per_atom": {"50 K": 50, "100 K": 47, "200 K": 33, "298 K": 9, "600 K": -101, "1000 K": -305}, "vibrational_entropy_J_per_K_mol_atoms": {"50 K": 2.8, "100 K": 8.7, "200 K": 19.0, "298 K": 26.8, "600 K": 42.5, "1000 K": 54.9}, "isochoric_heat_capacity_J_per_K_mol_atoms": {"50 K": 5.6, "100 K": 11.6, "200 K": 18.0, "298 K": 20.9, "600 K": 23.7, "1000 K": 24.5}, "isochoric_specific_heat_at_298_K_J_per_g_K": 0.336, "mean_on_site_force_constant_N_per_m": {"Ba": 88, "Tb": 253, "Nb": 420, "O": 156}, "rms_displacement_along_one_axis_at_298_K_Å": null, "rms_displacement_along_one_axis_at_0_K_Å": null, "rms_displacement_by_axis_at_298_K_Å": null}, "ground_state": {"method": "r²SCAN", "program": "our DFT code", "energy_above_hull_meV_per_atom": 0, "magnetic_order_without_4f_moments": "none"}, "notes_on_the_results": {"notes": ["No mode is imaginary at the wavevectors that were calculated. Between them the interpolation dips to 10i cm⁻¹ in a few modes, which is probably its own error. Calculated directly at q = (1/8, 1/8, 0), where it gave 5i, the lowest mode is 22 cm⁻¹.", "The optical frequencies at Γ are without the shift of the longitudinal modes, which takes none above the highest.", "The zone's boundary is listed only where a wave doubles the cell. The softest mode there has 62% of its kinetic energy on O and 38% on Ba. O moves furthest.", "The displacements are unsettled and may be far off, and the sums at 50 to 200 K are less sure than the rest, since they rest on the longest waves, which the interpolation makes too soft.", "The dispersion's lines are in the reciprocal axes of the conventional cell, and run from Γ up to the wave that doubles the primitive cell. A point with * is interpolated, which is least sure for the lowest branches, and can make a real mode imaginary. At ζ = 0 the longitudinal modes have their shift for that direction. Here the interpolation may well make the lowest modes too soft."]}, "run_times": {"this_property": ["Our DFT code, r²SCAN single point, 48 runs: from 9 s (10 atoms, 4×4×4 k-mesh) to 38 s (20 atoms, 32 k-points) on 4 vCPUs (AMD EPYC), summing to 21 min.", "Our DFT code, r²SCAN single point, 10 runs (80 atoms, 15 k-points): 44 to 76 s each on 16 vCPUs (AMD EPYC), summing to 9.2 min.", "Our DFT code, r²SCAN DFPT permittivity and Born charges with their ground state (10 atoms, 4×4×4 k-mesh, 4×4×4 k-mesh for the field's response in a reduced basis, 288-point k-mesh for the sum of the electric susceptibility): 69 s on 16 vCPUs (AMD EPYC).", "phonopy, phonon spectrum and thermal properties from given force constants (10 atoms): 6 s on 4 vCPUs (AMD EPYC).", "phonopy, phonon density of states from given force constants (10 atoms): 4 s on 4 vCPUs (AMD EPYC).", "phonopy, phonon dispersion from given force constants (10 atoms): 2 s on 4 vCPUs (AMD EPYC).", "Together these used 4.2 vCPU-hours."]}}